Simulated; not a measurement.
{"formula": "Hf3ZrN", "space_group": "Cm", "property": "plasma frequency and Fermi velocity", "method": {"name": "r²SCAN", "program": "The DFT code and BoltzTraP2 26.3.1", "known_error": "In our tests on 28 metals, its plasma frequencies missed the measured ones by 13% in the median and were mostly too high, most of all in the magnets Fe and FeSn, at 1.7 and 2.6 times the measured."}, "notes": ["BoltzTraP2 interpolated the bands from 800 irreducible k-points. The sums over the Fermi surface are at 300 K, without spin–orbit coupling. The plasma frequency is Drude's, unscreened. All electrons are taken to have one mean free path λ, which isn't calculated. Correlations that make electrons heavier are left out."], "values": {"plasma_frequency_eV": 1.44, "rms_fermi_velocity_1e5_m_per_s": 2.39, "resistivity_times_mean_free_path_1e-16_ohm_m2": 62.4, "lowest_plasma_frequency_eV": 1.03, "highest_plasma_frequency_eV": 1.94, "resistivity_times_mean_free_path_along_best_axis_1e-16_ohm_m2": 37.9, "resistivity_times_mean_free_path_along_worst_axis_1e-16_ohm_m2": 110}, "structure": {"cell": {"a": 10.359, "b": 6.42, "c": 5.659, "beta": 90.04}, "sites": [["Hf", "2a", 0, 0, 0], ["Hf", "2a", 0.2444, 0, 0.6499], ["Hf", "4b", 0.2459, 0.2452, 0.1738], ["Hf", "4b", 0.4952, 0.2498, 0.4786], ["Zr", "2a", 0.4918, 0, 0.9968], ["Zr", "2a", 0.7466, 0, 0.6806], ["N", "2a", 0.1145, 0, 0.3294], ["N", "2a", 0.3757, 0, 0.3321]], "relaxed_in": "r²SCAN", "starting_structure": "a calculated one from the Alexandria database"}, "ground_state": {"method": "r²SCAN", "program": "dft", "energy_above_hull_meV_per_atom": 39, "magnetic_order": "none"}, "notes_on_the_results": {"notes": ["The plasma frequency is 1.94 eV at 2° from the normal to the bc plane, 1.20 along b and 1.03 at 2° from c, with a root mean square of 1.44. On their own k-mesh, these sums have 0.26 states per eV and atom at the Fermi level.", "The resistivity times λ is 37.9 × 10⁻¹⁶ Ω m² at 2° from the normal to the bc plane, 79.1 along b and 110 at 2° from c, with a harmonic mean of 62.4."]}, "run_times": {"this_property": ["r²SCAN single point with band energies, 5 runs (10 atoms, 240 k-points): from 21 s (bands at 113 k-points) to 66 s (bands at 800 k-points) on 16 vCPUs (AMD EPYC), summing to 3.6 min.", "BoltzTraP2, band interpolation and Boltzmann transport, 3 runs (10 atoms, 7 bands): from 3 s (113 irreducible k-points) to 7 s (800 irreducible k-points) on 4 vCPUs (AMD EPYC), summing to 13 s.", "Together these used 59 vCPU-minutes."]}}